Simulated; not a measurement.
{"formula": "Cd4TeSe2S", "space_group": "I-42m", "property": "electronic permittivity and Born charges", "method": {"name": "HSE06 perturbation theory, with the ions held, on the structure from r²SCAN+rVV10", "program": "dft", "known_error": "In our tests of HSE06 on 19 crystals without moments, the electronic permittivity was typically 2% from the measured one, and at worst 35% too low."}, "notes": ["Those differ slightly, which adds to the error of any difference between the runs, and can by itself fail a check.", "The indices and the reflectance, at normal incidence, hold well below the gap and above the vibrations, and the polarisability is by Clausius and Mossotti's relation. A single permittivity is a mean over directions, and the single index and the reflectance follow from the mean electronic permittivity. The principal indices are listed lowest first, and the birefringence is their spread.", "Tensors have x along a and y in the plane of a and b, and a Born tensor is that of the atom at its site's listed position, with a row for each direction of the field.", "The structure's stability wasn't tested in HSE06.", "The values leave out spin–orbit coupling.", "The remaining notes are on the crystal's structure and ground state.", "Without spin–orbit coupling, a narrow gap in r²SCAN+rVV10 of a compound of Sb, Te, Hg or Tl can be too wide as well as too narrow.", "With spin–orbit coupling a gap in r²SCAN+rVV10 is usually too narrow, so it needn't be nearer the real one than the gap without."], "caution": "Some of these results are doubtful; see the notes after them.", "structure": {"cell": {"a": 6.148, "c": 12.239}, "sites": [["Cd", "8i", 0.2318, 0.2318, 0.3734], ["Te", "2a", 0, 0, 0], ["Se", "4d", 0, 0.5, 0.25], ["S", "2b", 0, 0, 0.5]], "relaxed_in": "r²SCAN+rVV10", "starting_structure": "a calculated one from the Alexandria database"}, "values": {"electronic_permittivity": 6.16, "refractive_index": 2.48, "principal_refractive_indices": [2.478, 2.478, 2.488], "birefringence": 0.009, "reflectance_below_the_gap": 0.181, "electronic_polarisability_Å3_per_formula_unit": 34.9, "electronic_permittivity_tensor": [[6.14, 0, 0], [0, 6.14, 0], [0, 0, 6.19]], "born_charges_e": [{"site": "Cd", "mean": 2.23, "tensor": [[2.24, -0.04, -0.01], [-0.04, 2.24, -0.01], [0.03, 0.03, 2.21]]}, {"site": "Te", "mean": -1.89, "tensor": [[-1.91, 0, 0], [0, -1.91, 0], [0, 0, -1.85]]}, {"site": "Se", "mean": -2.26, "tensor": [[-2.28, 0.12, 0], [-0.12, -2.28, 0], [0, 0, -2.21]]}, {"site": "S", "mean": -2.52, "tensor": [[-2.48, 0, 0], [0, -2.48, 0], [0, 0, -2.59]]}]}, "ground_state": {"method": "r²SCAN+rVV10", "program": "dft", "energy_above_hull_meV_per_atom": 11, "magnetic_order": "none"}, "notes_on_the_results": {"notes": ["The field's k-mesh was a little too coarse. So HSE06's response is corrected by two thirds of the change that r²SCAN shows from that mesh to a converged one, since HSE06's electronic permittivity changed by about that share in our tests. Uncorrected, the mean electronic permittivity is 6.09.", "Where the gap without exact exchange is narrow or closed, as it is here, HSE06's electronic permittivity can be far off."]}, "run_times": {"this_property": ["HSE06 single point (8 atoms, 32 k-points): 18 s on 16 vCPUs (AMD EPYC).", "HSE06 DFPT permittivity and Born charges with their ground state (8 atoms, 32 k-points): 18 min on 16 vCPUs (Intel Xeon).", "HSE06 DFPT permittivity and Born charges with their ground state (8 atoms, 147 k-points): 94 min on 32 vCPUs (AMD EPYC).", "r²SCAN DFPT permittivity and Born charges with their ground state (8 atoms, 32 k-points): 2.5 min on 4 vCPUs (AMD EPYC).", "r²SCAN DFPT permittivity and Born charges with their ground state (8 atoms, 147 k-points): 2.6 min on 16 vCPUs (AMD EPYC).", "r²SCAN DFPT permittivity and Born charges with their ground state (8 atoms, 5×5×5 k-mesh, 7×7×7 k-mesh for the density and further k-points of its own for the field's response): 88 s on 16 vCPUs (AMD EPYC).", "Together these used 56 vCPU-hours."]}}